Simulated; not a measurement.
{"formula": "CaYAgS3", "space_group": "C2/m", "property": "large polarons", "method": {"name": "r²SCAN, by Fröhlich's model and Feynman's solution of it, from the band masses, the Born charges and the vibrations at Γ", "program": "dft", "known_error": "In our tests on six simple semiconductors and halides, the electrons' coupling lay within 20% of the value that follows from measurements in five (listed by Devreese, arXiv:cond-mat/0004497) and was half of it in CuCl (whose measured phonon we took from memory), and holes, edges of d or f bands and compounds of Pb, Bi or Po weren't tested."}, "notes": ["Masses are in electron masses, at the polar phonons' energy from each band edge, and α is the Fröhlich coupling. The model leaves out short-range forces, which can trap a carrier whatever its α.", "Here k is in the reciprocal vectors of the cell that is given.", "The remaining notes are on the crystal's structure and ground state.", "r²SCAN puts Cu's and Ag's filled d levels too high, so such a compound's gap is typically 0.6 to 1.1 eV too narrow, and can close."], "caution": "Some of these results are doubtful; see the notes after them.", "structure": {"cell": {"a": 17.176, "b": 3.88, "c": 8.197, "beta": 103.94}, "sites": [["Ag", "4i", 0.0249, 0, 0.7146], ["Ca", "4i", 0.369, 0, 0.9288], ["Y", "4i", 0.3348, 0, 0.4094], ["S", "2a", 0, 0, 0], ["S", "2d", 0, 0.5, 0.5], ["S", "4i", 0.1711, 0, 0.3538], ["S", "4i", 0.1826, 0, 0.8327]], "relaxed_in": "r²SCAN", "starting_structure": "a calculated one from the Open Quantum Materials Database"}, "values": {"electron_frohlich_coupling": null, "electron_polaron_binding_meV": null, "electron_polaron_mass_m_e": null, "hole_frohlich_coupling": null, "hole_polaron_binding_meV": null, "hole_polaron_mass_m_e": null, "mean_longitudinal_polar_phonon_meV": null}, "ground_state": {"method": "r²SCAN", "program": "dft", "energy_above_hull_meV_per_atom": 45, "magnetic_order": "none"}, "notes_on_the_results": {"notes": ["A vibration at Γ is too near zero to tell whether the crystal would distort. It lies at 18i cm⁻¹, and its kinetic energy is 58% Ag, 22% S and 12% Ca.", "ε∞ is 6.25. What follows is for the undistorted crystal, and leaves out any vibration that stays imaginary with the long wave's own field. By the others, 1/ε∞ − 1/ε₀, as a mean over directions, is 0.100. The longitudinal polar modes that screen most lie between 30 and 41 meV. Of all this, only ε∞ counts as a value.", "Electrons, at the zone-boundary point k = (1, 0, 0): the conductivity mass is 0.44, and α uses ⟨√m⟩² = 0.47. Summed over the polar modes, α is 1.35, and with a mean phonon of 36 meV the length √(ħ/2mω) is 15.0 Å. The polaron is bound by 49.6 meV, and its mass is 0.57. By direction and band, the masses run from about 0.34 to 1.1 or more, so one mass stands for them only roughly. None of these numbers for the electrons counts as a value, since the crystal may distort.", "Holes, at Γ: the conductivity mass is 0.53, and α uses ⟨√m⟩² = 0.74. Summed over the polar modes, α is 1.70, and with a mean phonon of 36 meV the length √(ħ/2mω) is 12.0 Å. The polaron is bound by 62.6 meV, and its mass is 0.87. With the band's anisotropy, the coupling is taken to add to the polaron's mass as α = 2.49 would in a round band. By direction and band, the masses run from about 0.23 to 7.7 or more, so one mass stands for them only roughly. None of these numbers for the holes counts as a value, since the crystal may distort.", "With so narrow a calculated gap, ε∞ and a light band's mass can be far off, and the polarons' values with them."]}, "run_times": {"this_property": ["r²SCAN DFPT Γ-point phonons, permittivity and Born charges with their ground state (12 atoms, 96 k-points, further k-points of its own for the field's response): 1.8 min on 16 vCPUs (Intel Xeon).", "r²SCAN DFPT Γ-point phonons with their ground state (12 atoms, 405 k-points): 69 s on 16 vCPUs (AMD EPYC).", "r²SCAN single point with band energies, 2 runs (12 atoms, 96 k-points, bands at 105 k-points): 7 to 8 s each on 16 vCPUs (AMD EPYC).", "Together these used 52 vCPU-minutes."]}}